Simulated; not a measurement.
{"formula": "CeSm5N6", "space_group": "C2/m", "property": "relaxed structure and formation energy", "method": {"name": "r²SCAN", "program": "our DFT code", "known_error": "On compounds of trivalent lanthanides with 4f in the core in our tests, it missed measured volumes by 1.5% and five formation enthalpies by 0.1 eV per atom on average. Its competing phases and elements may have used any of our builds. Put on one zero, their energies agreed within 0.13 meV per atom in nine of ten, but about one magnetic run in fifty ended in another state."}, "notes": ["A learned potential took the relaxation's first steps, and DFT finished it. No distortion of lower symmetry was looked for, except any that an order of spins or orbitals brings, so the crystal may be unstable against one.", "The hull is built from a list of measured and predicted phases of these elements, in the same method. Most of those were relaxed by a learned potential and then loosely by DFT, which in a few left the potential's cell as it was.", "The states at the Fermi level are averaged over about 0.1 eV.", "A label such as Sm1 counts that element's sites, in the structure's order.", "Our list of phases has no other structure of this formula, so none was compared.", "Sm is calculated as trivalent, with its 4f electrons held in the core, so their moment and levels are left out. Its PAW file is pslibrary's, regenerated with an added f projector that was set by agreement with VASP."], "structure": {"cell": {"a": 6.175, "b": 10.698, "c": 6.176, "beta": 109.47}, "sites": [["Ce", "2a", 0, 0, 0], ["Sm", "2d", 0, 0.5, 0.5], ["Sm", "4g", 0, 0.3335, 0], ["Sm", "4h", 0, 0.1666, 0.5], ["N", "4i", 0.2437, 0, 0.7547], ["N", "8j", 0.2449, 0.1627, 0.2464]], "relaxed_in": "r²SCAN", "before_relaxation": {"source": "a calculated one from the Alexandria database", "space_group": "C2/m", "cell": {"a": 6.2, "b": 10.736, "c": 6.201, "beta": 109.47}, "sites": [["Ce", "2a", 0, 0, 0], ["Sm", "2d", 0, 0.5, 0.5], ["Sm", "4g", 0, 0.3335, 0], ["Sm", "4h", 0, 0.1666, 0.5], ["N", "4i", 0.2431, 0, 0.7551], ["N", "8j", 0.2442, 0.1624, 0.2458]]}}, "values": {"formation_energy_eV_per_atom": -1.748, "energy_above_hull_meV_per_atom": 0, "band_gap_eV": 0.0, "states_at_fermi_level_per_eV_per_atom": 0.24, "unenhanced_sommerfeld_coefficient_mJ_per_K2_per_mol_of_atoms": 0.57, "density_g_per_cm3": 8.43, "volume_Å3_per_atom": 16.03, "magnetic_order_without_the_4f_moments_of_Sm": "none", "dimensions_of_bonding": 3, "is_polar": false, "nearest_neighbours_Å": {"Ce–N": 2.47, "Sm–N": 2.51}, "neighbours": {"Ce": "6 N at 2.47 Å and 12 Sm (4 at 3.56 and 8 at 3.57 Å) [CeN₆ octahedron]", "Sm1": "6 N (4 at 2.51 and 2 at 2.58 Å), 10 Sm at 3.57 Å and 2 Ce at 3.57 Å [SmN₆ octahedron]", "Sm2": "6 N (2 at 2.52 and 4 at 2.53 Å), 9 Sm (1 at 3.56 and 8 at 3.57 Å) and 3 Ce (2 at 3.56 and 1 at 3.57 Å) [SmN₆ octahedron]", "Sm3": "6 N (2 at 2.51, 2 at 2.52 and 2 at 2.57 Å), 10 Sm (1 at 3.56 and 9 at 3.57 Å) and 2 Ce at 3.57 Å [SmN₆ octahedron]", "N1": "1 Ce at 2.47 Å and 5 Sm (4 at 2.52 and 1 at 2.58 Å)", "N2": "1 Ce at 2.47 Å and 5 Sm (2 at 2.51, 2 at 2.53 and 1 at 2.57 Å)"}, "lowest_mixture_of_other_formulas": [{"formula": "CeSm4N5", "space_group": "I4/m", "share_of_atoms": 0.833, "formation_energy_eV_per_atom": -1.746, "structure_is_from": "Alexandria"}, {"formula": "SmN", "space_group": "Fm-3m", "share_of_atoms": 0.167, "formation_energy_eV_per_atom": -1.738, "structure_is_from": "the Materials Project"}], "energy_above_that_mixture_meV_per_atom": -4}, "notes_on_the_results": {"notes": ["Through its 6 N, Ce shares edges with 12 Sm, and corners with 6 Sm. Through their 6 N, Sm1 and Sm3 each share edges with 2 Ce and 10 Sm, and corners with 2 Ce and 4 Sm (Sm–N–Sm 177 to 178°). Through its 6 N, Sm2 shares edges with 3 Ce and 9 Sm, and corners with 6 Sm (Sm–N–Sm 177 to 178°).", "The formation energy is relative to fcc Ce, rhombohedral Sm (with weak antiferromagnetic 5d moments in r²SCAN; another order or stacking of that metal may lie slightly lower) and N₂ molecules.", "The relaxed crystal is itself among the listed phases, one from Alexandria.", "Formation energies here have false steps from one lanthanide to the next. The energy above the hull mostly cancels these steps. r²SCAN leaves the 4f electron of trivalent Ce at the Fermi level, which can make an insulator a metal. A partly filled 4f shell has several states in r²SCAN, and a calculation can end in one that is up to 0.1 eV per atom above the lowest. These calculations overstate the lanthanides' contraction.", "No lower state came from starting with parallel or opposed spins.", "Its Fermi level lies about 0.9 eV above a gap of about 0.5 eV, with 1 electron between them for every 12 atoms.", "In r²SCAN the crystal came out without moments, but a metal with much Sm can have a lower state with weak 5d moments, as the element has. Its formation energy, and any height above the hull, would then be slightly too high."]}, "run_times": {"relaxation_and_ground_state": ["The learned potential PET-OMat, first guess at the structure, which DFT may not use (12 atoms): 8 s on 4 vCPUs (Intel Xeon).", "Our DFT code, r²SCAN single point, 3 runs (12 atoms): from 19 s (192 k-points, light settings) to 23 s (60 k-points, spin-polarised) on 4 vCPUs (Intel Xeon), summing to 62 s.", "Our DFT code, r²SCAN single point, 8 runs: from 6 s (12 atoms, 192 k-points, spin-polarised, light settings) to 41 s (24 atoms, 96 k-points, spin-polarised, light settings) on 16 vCPUs, summing to 2.6 min.", "Our DFT code, r²SCAN relaxation (12 atoms, 6×6×6 k-mesh, 5 steps): 18 s on 16 vCPUs (Intel Xeon).", "Our DFT code, r²SCAN single point with band energies (12 atoms, 294 k-points, bands at 306 k-points): 15 s on 16 vCPUs (Intel Xeon).", "Together these used 55 vCPU-minutes."]}}